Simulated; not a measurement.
{"formula": "MgZrO3", "space_group": "R3c", "property": "surface energy and band edges", "of": {"face": "(1 1 -2 0)", "termination": "half a plane of O, with O at 0.79 Å, half a plane of O at 1.05 Å and Mg2Zr2 at 1.84 Å beneath it as cut"}, "method": {"name": "r²SCAN on a slab, with HSE06 for the band edges that are marked so", "program": "dft", "known_error": "In our tests on ten faces, ionisation energies were on average 0.4 eV off in HSE06 and 0.8 in r²SCAN, and up to 1.1 and 1.7 too low (MgO), and seven faces' affinities 0.3 and 0.4 eV off on average, and up to 0.9 and 1.2; the surface energy is untested."}, "notes": ["The band edges are the crystal's own, and leave out the face's states in the gap.", "The cut isn't flat, but goes round some atoms.", "The cut breaks 18.4 Mg–O (2.05 to 2.19 Å) and 9.2 Zr–O (2.20 Å) bonds per nm², for the two new faces together.", "The slab is bare and stoichiometric. A learned potential (PET-OMat) chose its cut and starting positions, from which r²SCAN relaxed it, with its middle held. A reconstruction may have been missed.", "The remaining notes are on the crystal's structure and ground state.", "The gap in r²SCAN is typically 20 to 30% too narrow, by our tests."], "caution": "Some of these results are doubtful; see the notes after them.", "structure": {"cell": {"a": 5.288, "c": 14.237}, "sites": [["Mg", "6a", 0, 0, 0], ["Zr", "6a", 0, 0, 0.2119], ["O", "18b", 0.0326, 0.3642, 0.2724]], "relaxed_in": "r²SCAN", "starting_structure": "a calculated one from the Alexandria database", "slab": {"atoms": 60, "thickness_A": 15.9, "surface_cell": {"a": 5.64, "b": 7.73, "gamma": 84.9}}}, "values": {"surface_energy_J_per_m2": 1.69, "ionisation_energy_eV": 7.42, "electron_affinity_eV": 2.11, "ionisation_energy_hse06_eV": 8.19, "electron_affinity_hse06_eV": 1.73, "gap_at_face_eV": 4.53, "filled_surface_states_above_valence_top_eV": 0.58, "empty_surface_states_below_conduction_bottom_eV": 0.21, "tensile_surface_stress_averaged_over_directions_N_per_m": 3.5, "outer_atoms_move_out_from_slab_middle_A": {"O": -0.98}}, "ground_state": {"method": "r²SCAN", "program": "dft", "energy_above_hull_meV_per_atom": 48, "magnetic_order": "none"}, "notes_on_the_results": {"notes": ["Relaxing forms new Mg–O bonds of 2.06 Å in place of severed ones.", "It moves O atoms by up to 1.8 Å, so the values are of a face that has rearranged, and may no longer end as it was cut.", "Another cut of this face gives 1.7 J/m².", "The remaining notes are on the crystal's structure and ground state.", "Learned potentials relaxed some other structures of this formula and put them higher, and DFT didn't calculate them, so one may still be lower."]}, "run_times": {"this_property": ["The learned potential PET-OMat, first guess at the structure, which DFT may not use (10 atoms): 12 s on 4 vCPUs (AMD EPYC).", "The learned potential PET-OMat, screening and relaxations of candidate slabs, 5 runs (at most 128 atoms): from 67 s (1 face) to 6.2 min (13 faces) on 16 vCPUs, summing to 13 min.", "r²SCAN relaxation in a fixed cell, 2 runs (9 k-points, cell with vacuum): 2.8 min (40 atoms, 6 steps) and 4.4 min (60 atoms, 7 steps) on 4 vCPUs.", "r²SCAN relaxation in a fixed cell (40 atoms, 9 k-points, cell with vacuum, 5 steps): 4 s on one H100 GPU.", "r²SCAN single point, 10 runs: from 6 s (10 atoms, 96 k-points) to 4.8 min (20 atoms, 1,008 k-points) on 4 vCPUs, summing to 17 min.", "r²SCAN single point, 2 runs (cell with vacuum): 23 s (50 atoms, 16 k-points) and 4.9 min (120 atoms, 42 k-points) on 16 vCPUs (AMD EPYC).", "r²SCAN single point with band energies (60 atoms, 12 k-points, bands at 29 k-points, cell with vacuum): 5 s on one H100 GPU.", "r²SCAN single point with band energies (10 atoms, 4×4×4 k-mesh, bands at 1 k-point): 4 s on 4 vCPUs (AMD EPYC).", "HSE06 single point with band energies (10 atoms, 4×4×4 k-mesh, bands at 5 k-points): 12 s on 16 vCPUs (AMD EPYC).", "r²SCAN single point, 5 runs: from 10 s (10 atoms, 96 k-points) to 22 s (40 atoms, 6 k-points, cell with vacuum) on 4 vCPUs (AMD EPYC), summing to 83 s.", "r²SCAN single point, 10 runs: from 24 s (50 atoms, 16 k-points, cell with vacuum) to 5.1 min (100 atoms, 60 k-points, cell with vacuum) on 16 vCPUs (AMD EPYC), summing to 13 min.", "HSE06 single point, 2 runs (40 atoms, 6 k-points, cell with vacuum): 49 to 65 s each on 16 vCPUs (AMD EPYC).", "r²SCAN relaxation in a fixed cell (60 atoms, 9 k-points, cell with vacuum, 5 steps): 25 s on 16 vCPUs (AMD EPYC).", "r²SCAN single point with band energies (60 atoms, 12 k-points, bands at 29 k-points, cell with vacuum): 58 s on 16 vCPUs (AMD EPYC).", "Together these used 11 vCPU-hours and 8 s of an H100.", "These runs were for 7 cuts of its faces together."]}}